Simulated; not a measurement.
{"formula": "K2Mg(H2P2O7)2·2H2O", "space_group": "P-1", "property": "electric field gradients and quadrupole couplings", "method": {"name": "r²SCAN", "program": "dft", "known_error": "In our tests on 74 crystals, 83 quadrupole couplings of various elements lay typically 10% from the measured ones, and within 25% four times in five, though small ones can be far off."}, "notes": ["The gradients are for atoms at rest. Vzz is the tensor's principal value of largest size. A coupling is the size of eQVzz/h, for the isotope's tabulated quadrupole moment Q (Stone, IAEA, INDC(NDS)-0833, 2021). A site's number counts its element's sites in the structure's order.", "Our tests had no ²H. Where water or a CH₃, NH₃ or NH₄ group turns, a measured coupling is an average, and can be far smaller.", "The remaining notes are on the crystal's structure and ground state.", "The gap in r²SCAN is typically 20 to 30% too narrow, by our tests."], "caution": "Some of these results are doubtful; see the notes after them.", "structure": {"cell": {"a": 6.829, "b": 7.374, "c": 7.58, "alpha": 80.6, "beta": 72.13, "gamma": 82.76}, "sites": [["K", "2i", 0.3832, 0.7593, 0.2063], ["Mg", "1a", 0, 0, 0], ["H", "2i", 0.118, 0.3119, 0.782], ["H", "2i", 0.1298, 0.1748, 0.6406], ["H", "2i", 0.2552, 0.4499, 0.0288], ["H", "2i", 0.4463, 0.2259, 0.4248], ["P", "2i", 0.1772, 0.2237, 0.2532], ["P", "2i", 0.2514, 0.6845, 0.7413], ["O", "2i", 0.056, 0.2047, 0.7668], ["O", "2i", 0.0642, 0.7269, 0.6483], ["O", "2i", 0.2005, 0.1032, 0.1053], ["O", "2i", 0.2372, 0.8215, 0.8712], ["O", "2i", 0.2477, 0.4852, 0.83], ["O", "2i", 0.2644, 0.1432, 0.4108], ["O", "2i", 0.2707, 0.4125, 0.1609], ["O", "2i", 0.4365, 0.7101, 0.5601]], "relaxed_in": "r²SCAN", "starting_structure": "a measured one from the Crystallography Open Database"}, "values": {"sites": {"K": {"Vzz_1e21_V_per_m2": -1.92, "asymmetry": 0.53, "isotope": "39K", "quadrupole_coupling_size_MHz": 2.8, "highest_NQR_line_MHz": 1.47}, "Mg": {"Vzz_1e21_V_per_m2": -0.25, "asymmetry": 0.92, "Vzz_axis": "at 30° to its shortest bond (to O)", "isotope": "25Mg", "quadrupole_coupling_size_MHz": 1.18, "highest_NQR_line_MHz": 0.317}, "H1": {"Vzz_1e21_V_per_m2": 3.4, "asymmetry": 0.13, "isotope": "2H", "quadrupole_coupling_size_MHz": 0.235, "highest_NQR_line_MHz": 0.184}, "H2": {"Vzz_1e21_V_per_m2": 3.35, "asymmetry": 0.13, "isotope": "2H", "quadrupole_coupling_size_MHz": 0.231, "highest_NQR_line_MHz": 0.181}, "H3": {"Vzz_1e21_V_per_m2": 1.96, "asymmetry": 0.16, "isotope": "2H", "quadrupole_coupling_size_MHz": 0.136, "highest_NQR_line_MHz": 0.107}, "H4": {"Vzz_1e21_V_per_m2": 2.09, "asymmetry": 0.16, "isotope": "2H", "quadrupole_coupling_size_MHz": 0.145, "highest_NQR_line_MHz": 0.114}, "P1": {"Vzz_1e21_V_per_m2": -5.48, "asymmetry": 0.99}, "P2": {"Vzz_1e21_V_per_m2": 5.56, "asymmetry": 0.73}, "O1": {"Vzz_1e21_V_per_m2": -13.2, "asymmetry": 0.79, "isotope": "17O", "quadrupole_coupling_size_MHz": 8.18, "highest_NQR_line_MHz": 2.24}, "O2": {"Vzz_1e21_V_per_m2": 12.7, "asymmetry": 0.54, "isotope": "17O", "quadrupole_coupling_size_MHz": 7.83, "highest_NQR_line_MHz": 2.24}, "O3": {"Vzz_1e21_V_per_m2": 8.18, "asymmetry": 0.17, "isotope": "17O", "quadrupole_coupling_size_MHz": 5.06, "highest_NQR_line_MHz": 1.51}, "O4": {"Vzz_1e21_V_per_m2": 8.31, "asymmetry": 0.33, "isotope": "17O", "quadrupole_coupling_size_MHz": 5.14, "highest_NQR_line_MHz": 1.51}, "O5": {"Vzz_1e21_V_per_m2": 8.17, "asymmetry": 0.31, "isotope": "17O", "quadrupole_coupling_size_MHz": 5.06, "highest_NQR_line_MHz": 1.49}, "O6": {"Vzz_1e21_V_per_m2": 8.21, "asymmetry": 0.18, "isotope": "17O", "quadrupole_coupling_size_MHz": 5.08, "highest_NQR_line_MHz": 1.51}, "O7": {"Vzz_1e21_V_per_m2": 10.7, "asymmetry": 0.81, "isotope": "17O", "quadrupole_coupling_size_MHz": 6.64, "highest_NQR_line_MHz": 1.81}, "O8": {"Vzz_1e21_V_per_m2": 11.2, "asymmetry": 0.86, "isotope": "17O", "quadrupole_coupling_size_MHz": 6.95, "highest_NQR_line_MHz": 1.88}}}, "ground_state": {"method": "r²SCAN", "program": "dft", "energy_above_hull_meV_per_atom": 0, "magnetic_order": "none"}, "notes_on_the_results": {"notes": ["Where the asymmetry is near 1, Vzz's sign and axis say little."]}, "run_times": {"this_property": ["r²SCAN single point with electric field gradients (31 atoms, 120 k-points): 17 s on 16 vCPUs (AMD EPYC)."]}}